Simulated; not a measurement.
{"formula": "CsI4", "space_group": "P2_1/c", "property": "band gap under pressure", "method": {"name": "r²SCAN+rVV10, from cells of slightly less and more volume with the shape and atoms relaxed, at 0 K", "program": "dft", "known_error": "In our tests of r²SCAN on nine mostly stiff crystals without moments, the gap's dE/d ln V was on average 1.0 eV from the measured one and its dE/dP 7 meV per GPa, though a soft crystal's error per GPa can be many times that."}, "notes": ["The slopes leave out spin–orbit coupling, which can change them.", "The remaining notes are on the crystal's structure and ground state.", "The gap of a halide in r²SCAN+rVV10 is typically 25 to 35% too narrow, by our tests.", "With spin–orbit coupling a gap in r²SCAN+rVV10 is usually too narrow, so it needn't be nearer the real one than the gap without."], "caution": "Some of these results are doubtful; see the notes after them.", "structure": {"cell": {"a": 10.138, "b": 8.904, "c": 11.125, "beta": 114.7}, "sites": [["Cs", "4e", 0.2244, 0.125, 0.3103], ["I", "4e", 0.0487, 0.6459, 0.9936], ["I", "4e", 0.172, 0.5175, 0.4547], ["I", "4e", 0.3815, 0.7097, 0.3928], ["I", "4e", 0.4409, 0.0963, 0.6833]], "relaxed_in": "r²SCAN+rVV10", "starting_structure": "a calculated one from the Materials Project"}, "values": {"gap_slope_with_pressure_meV_per_GPa": -95.4, "gap_slope_with_log_volume_eV": 1.08, "least_direct_gap_slope_with_log_volume_eV": 0.73, "hydrostatic_bulk_modulus_GPa": 11.3}, "ground_state": {"method": "r²SCAN+rVV10", "program": "dft", "energy_above_hull_meV_per_atom": 0, "band_gap_eV": 1.89, "band_gap_with_spin_orbit_eV": 1.73, "magnetic_order": "none"}, "notes_on_the_results": {"notes": ["With 2% less and more volume (steps of 0.02 in ln V), and the shape and atoms relaxed, the pressure changes by +0.24 and −0.21 GPa, which is a bulk modulus of 11.3 GPa. Each 1% of volume changes a by 0.33%, b by 0.24% and c by 0.36%, and the angles too.", "The r²SCAN+rVV10 gap changes by −23 meV when squeezed and by +20 meV when stretched, so dE/d ln V is 1.08 eV and dE/dP is −95.4 meV per GPa.", "The least direct gap changes by −16 meV when squeezed and by +13 meV when stretched, so its dE/d ln V is 0.73 eV and its dE/dP is −64.8 meV per GPa.", "A slope of under 1 eV in the volume is within the method's error, so even its sign is unsure.", "The remaining notes are on the crystal's structure and ground state.", "The ground state's band edges weren't searched for again with spin–orbit coupling, so its gap with that may be too wide."]}, "run_times": {"this_property": ["r²SCAN+rVV10 relaxation in a fixed cell, 7 runs (20 atoms, 60 k-points): from 30 s (1 step) to 91 s (6 steps) on 16 vCPUs, summing to 6.4 min.", "r²SCAN+rVV10 single point with band energies, 3 runs (20 atoms, 18 k-points, bands at 25 k-points): 14 to 22 s each on 16 vCPUs, summing to 51 s.", "Together these used 1.9 vCPU-hours."]}}